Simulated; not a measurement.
{"formula": "TmN", "space_group": "Fm-3m", "property": "quasiparticle band gap", "method": {"name": "G₀W₀ from r²SCAN, without phonons or spin–orbit coupling", "program": "our DFT code", "known_error": "In our tests on six semiconductors with 4f electrons in the core, G₀W₀ from r²SCAN missed the measured optical gap by up to 0.5 eV, either way."}, "notes": ["The 4f electrons of Tm are held in the core, so this is the gap between the other bands, and any 4f level inside it is missed. There is no harder PAW file with that core, so every run has the usual one for Tm.", "Our DFT code gives the quasiparticle levels, and our own scripts extrapolate them in plane waves and k-points and interpolate them onto a denser mesh of k-points.", "The remaining notes are on the crystal's structure and ground state.", "Tm is calculated as trivalent, with its 4f electrons held in the core, so their moment and levels are left out. Its PAW file is pslibrary's, regenerated with an added f projector that was set by agreement with VASP.", "Tm's empty 4f level may really lie below the conduction band, and narrow the gap."], "values": {"band_gap_eV": 1.11, "gap_type": "indirect", "valence_top_at": "Γ", "conduction_bottom_at": "X", "least_direct_gap_eV": 1.64, "least_direct_gap_at": "X", "numerical_error_eV": 0.07, "quasiparticle_weight_at_valence_top": 0.75, "quasiparticle_weight_at_conduction_bottom": 0.8, "gap_between_the_same_states_in_r²SCAN_eV": 0.51, "gap_between_the_same_states_with_bare_exchange_eV": 7.1}, "structure": {"cell": {"a": 4.783}, "sites": [["Tm", "4a", 0, 0, 0], ["N", "4b", 0.5, 0.5, 0.5]], "relaxed_in": "r²SCAN", "starting_structure": "a measured one from the Crystallography Open Database"}, "ground_state": {"method": "r²SCAN", "program": "our DFT code", "energy_above_hull_meV_per_atom": 0, "band_gap_eV": 0.51, "magnetic_order_without_4f_moments": "none"}, "notes_on_the_results": {"notes": ["On 512 k-points, with the screening and the empty bands cut off at 100 eV, G₀W₀'s gap is an unconverged 0.60 eV. Extrapolating the mesh, from 216 and 512 points, changes that by +0.05 eV. Extrapolating the basis, by runs with harder PAW files and cutoffs of up to 600 eV on a coarser mesh, changes it by +0.45 eV. The numerical error is about ±0.07 eV, mostly from the basis."]}, "run_times": {"this_property": ["Our DFT code, G₀W₀@r²SCAN quasiparticle energies with their ground state, 6 runs (2 atoms): from 3 s (16 k-points, 70 bands, 100 eV screening cutoff) to 11 s (8×8×8 k-mesh, 70 bands, 100 eV screening cutoff) on 4 vCPUs, summing to 37 s.", "Our DFT code, r²SCAN single point with band energies (2 atoms, 9×9×9 k-mesh, bands at 13 k-points): 3 s on 4 vCPUs (AMD EPYC 9R45).", "Together these used 2.7 vCPU-minutes."]}}